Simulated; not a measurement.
{"material": "amorphous SiO₂/largely crystalline HfO₂ with an oxide layer of 50% In and 50% Nb", "family": "dipole layers between amorphous silica and largely crystalline hafnia", "design": {"dopant": "Nb", "codopant": "In", "share": 50}, "added_cations_1e14_per_cm2": {"In": 3.63, "Nb": 3.63}, "method": "Learned potentials made this structure. NEP89 quenched the two films, and PET-MAD relaxed them, and then, with every mass set to 25 u, melted the middle of the stack at 5000 K, held it at 3200 K for 4.5 ps, cooled it to 1400 K in 9 ps and then to 100 K, and relaxed it. r²SCAN at 500 eV (PAW, Γ point, dipole correction) then relaxed it for up to 12 steps, towards 0.12 eV/Å. Atoms tagged 0 stayed where the potentials put them, and those tagged 2 moved as one body. The undoped stacks' and crystalline oxides' values were calculated beforehand in the DFT code, with the same PAW files. A threshold shift is the vacuum step of a blank, which is the same stack with a layer of HfO₂, less this stack's.", "check_against_measurements": "This method missed its check: for six elements, differences between mean shifts were 0.32 V off, where 0.25 was allowed and predicting no change gives 0.44. That supports a large change's direction, and not its size. The other quantities are unchecked. No measured shift was compared for In. No measured shift was compared for Nb.", "limits": "There is no silicon channel, gate metal or fixed charge, and the layer was put at the interface by hand. The potentials have no explicit long-range electrostatics. PET-MAD's energies favour large dipoles more than r²SCAN's do, so it probably exaggerates differences between layers. The slab's free faces can set its gap. The melt's height is fixed by an assumed volume for each oxide, which the added thickness mostly repeats.", "note": "This is one small glass. Its step scatters from glass to glass by 0.6 to 1.2 V, depending on the layer, so only the mean of many is a prediction. A state's shares are as the DFT code divides it among the atoms, and another division would give other shares.", "zero_of_the_shifts": "The blank only adds HfO₂ to HfO₂, which should shift nothing, yet its vacuum step lies 0.26 ± 0.05 V from that of the stack with no layer, for an unknown cause. So the zero of these shifts is unsure by about that much, and those from the blank were mostly more negative than the measured ones. This layer's mean shift is negative from the blank and positive from the stack with no layer, so the calculation doesn't show which way it moves a threshold.", "threshold_shift_of_all_cells_V": {"mean": -0.036, "standard_error": 0.068, "cells": 126, "mean_from_the_stack_with_no_layer": 0.229}, "r2SCAN": {"vacuum_step_hafnia_less_silica_eV": -3.07, "slab_gap_eV": 2.567, "highest_filled_state_shares": {"O": 0.95, "Si": 0.02, "Hf": 0.01, "Nb": 0.02, "In": 0.0}, "lowest_empty_state_shares": {"O": 0.33, "Si": 0.0, "Hf": 0.06, "Nb": 0.57, "In": 0.03}, "threshold_shift_V": 1.453, "largest_force_left_eV_per_angstrom": 0.1, "dopants": {"In": {"effective_coordination_number": 4.49, "oxygen_bond_angstrom": 2.108, "share_of_its_oxygens_on_Si": 0.47, "share_of_its_oxygens_on_Hf": 0.47}, "Nb": {"effective_coordination_number": 4.96, "oxygen_bond_angstrom": 1.945, "share_of_its_oxygens_on_Si": 0.14, "share_of_its_oxygens_on_Hf": 0.76}}, "Si_O_Si_bridges": 42, "oxygens_on_one_Si": 12, "O_O_bonds": 0}, "structure_from_the_learned_potentials": {"cell_angstrom": [10.5, 10.5, 29.0], "elements": "O O O O Si O Si O O O O O Si O O Si Si Si O Si Si O O O Si O Si O O Si O O O Si O O O O O Si Si O O Si O O O O O Si Si O O O O O O Si Si O Si O O O Si Si O O Si O O Si O O Hf Hf O O O O O O O O O Hf Hf O Hf O Hf Hf Hf Hf O O Hf O Hf O O O O O O O O Hf Hf O Hf Hf Hf O O O Hf O O O O O O Hf O Hf O O O O O O Hf Hf O O O Hf O O O O Hf Hf O O Nb O O O O Nb O In O O In O O Nb O In Nb O O In O O", "tags": "101100001101111010111001000011101101111100010001011101000000111001010010112112121122211212111222212212111212222211222221211211111212212111122212111111111111111111111111", "positions_angstrom": [[4.51, 6.175, 12.575], [8.443, 6.073, 7.563], [0.707, 3.651, 11.251], [2.544, 6.847, 14.833], [9.724, 2.888, 8.044], [2.887, 0.908, 7.749], [4.263, 3.494, 6.716], [10.034, 6.24, 5.553], [3.515, 7.284, 10.461], [10.454, 1.13, 11.648], [4.219, 4.968, 6.05], [9.85, 6.623, 9.928], [3.334, 1.824, 9.047], [6.13, 4.133, 11.803], [2.007, 5.854, 12.195], [7.697, 0.242, 5.574], [0.465, 2.179, 10.516], [8.454, 5.959, 5.93], [6.697, 3.059, 9.396], [2.059, 4.525, 11.208], [4.662, 4.569, 12.5], [3.634, 6.554, 7.911], [2.22, 6.694, 5.747], [9.701, 2.034, 9.451], [1.938, 1.7, 6.662], [7.77, 4.581, 5.339], [6.352, 8.117, 5.834], [4.83, 7.526, 5.689], [7.744, 5.317, 9.985], [5.823, 10.078, 14.306], [4.899, 2.472, 16.75], [3.028, 2.708, 5.96], [8.908, 8.745, 8.559], [9.016, 5.608, 9.014], [8.655, 2.882, 6.857], [5.122, 5.312, 9.732], [6.522, 9.472, 12.954], [3.431, 3.807, 11.774], [1.928, 1.946, 9.895], [6.42, 4.426, 10.129], [7.491, 9.409, 8.217], [9.236, 10.458, 5.13], [0.541, 7.594, 7.648], [9.122, 1.194, 12.563], [6.641, 9.567, 5.101], [3.904, 3.24, 8.309], [10.012, 4.357, 8.679], [6.769, 9.86, 9.544], [6.643, 8.289, 7.416], [3.703, 6.048, 9.417], [9.955, 7.86, 10.972], [7.661, 1.462, 11.831], [7.672, 0.173, 7.208], [9.033, 10.22, 13.399], [0.144, 10.117, 7.415], [0.609, 8.67, 5.246], [5.844, 3.1, 6.546], [0.024, 8.908, 8.496], [0.727, 7.261, 6.047], [7.322, 1.73, 5.022], [8.047, 8.91, 12.934], [8.461, 6.124, 16.354], [2.433, 5.069, 9.732], [1.306, 0.767, 5.49], [0.179, 10.134, 5.785], [3.217, 7.071, 12.045], [0.671, 2.4, 7.463], [4.887, 3.907, 13.946], [3.73, 6.478, 6.314], [7.495, 7.1, 5.288], [4.396, 1.22, 10.036], [7.357, 3.101, 5.928], [10.051, 3.62, 18.215], [10.253, 10.473, 18.353], [7.412, 7.126, 23.55], [0.894, 3.842, 19.801], [8.092, 7.788, 14.099], [8.56, 1.877, 23.978], [3.306, 8.756, 16.744], [8.886, 3.628, 22.165], [7.882, 1.816, 20.245], [5.918, 6.31, 15.706], [3.31, 5.373, 23.976], [0.912, 3.624, 21.972], [0.873, 8.876, 23.931], [1.066, 10.426, 19.868], [9.099, 1.8, 18.448], [8.562, 8.875, 23.978], [6.678, 3.507, 19.87], [6.161, 3.629, 21.965], [3.81, 9.167, 18.505], [6.515, 0.163, 19.871], [0.877, 6.994, 19.832], [7.413, 3.626, 23.552], [3.316, 8.88, 23.974], [6.12, 8.878, 23.919], [4.752, 8.879, 22.445], [1.514, 0.166, 15.262], [10.004, 8.877, 22.456], [3.315, 1.877, 23.974], [7.676, 8.883, 20.087], [3.632, 3.626, 22.157], [7.018, 3.363, 15.54], [5.221, 0.259, 18.192], [4.844, 4.072, 19.086], [3.636, 7.127, 22.165], [1.434, 5.747, 18.162], [4.752, 1.878, 22.445], [7.415, 0.125, 23.551], [0.871, 1.878, 23.933], [10.003, 1.878, 22.457], [2.165, 3.625, 23.555], [6.772, 1.359, 16.506], [2.765, 0.495, 18.932], [8.885, 7.13, 22.16], [6.115, 5.377, 23.922], [2.165, 7.126, 23.556], [6.162, 7.125, 21.963], [0.914, 7.129, 21.971], [3.618, 4.936, 16.778], [3.635, 0.129, 22.158], [2.175, 8.607, 19.579], [7.049, 5.441, 19.935], [2.17, 0.126, 23.556], [4.496, 6.91, 18.83], [6.38, 7.29, 19.735], [6.307, 1.147, 14.482], [0.148, 1.877, 20.149], [5.168, 1.851, 20.266], [0.868, 5.381, 23.923], [9.898, 7.25, 18.41], [8.558, 5.379, 23.974], [4.749, 5.376, 22.447], [4.063, 2.066, 18.508], [6.119, 1.879, 23.918], [5.101, 9.001, 20.251], [10.203, 5.385, 20.394], [2.61, 9.059, 14.878], [10.271, 8.849, 20.336], [8.888, 0.126, 22.165], [0.914, 0.126, 21.976], [6.163, 0.126, 21.965], [5.308, 4.369, 15.796], [9.999, 5.38, 22.451], [0.161, 5.328, 14.937], [9.156, 2.382, 13.633], [0.919, 6.739, 14.017], [0.474, 8.338, 14.85], [2.461, 3.26, 18.708], [0.008, 7.347, 12.361], [2.404, 5.436, 20.294], [7.376, 7.477, 15.895], [8.517, 8.526, 11.437], [10.06, 10.34, 15.449], [2.656, 8.317, 12.821], [4.255, 9.981, 14.267], [10.243, 5.329, 16.939], [6.494, 9.511, 15.693], [8.942, 8.916, 16.569], [8.915, 8.868, 18.451], [0.412, 8.912, 10.071], [7.148, 2.863, 13.516], [3.415, 5.318, 18.555], [8.847, 1.374, 16.403], [7.716, 0.15, 18.239], [6.412, 1.198, 10.141], [7.232, 2.764, 18.061], [7.132, 7.835, 17.938]]}, "structure_after_r2SCAN": {"cell_angstrom": [10.5, 10.5, 29.0], "elements": "O O O O Si O Si O O O O O Si O O Si Si Si O Si Si O O O Si O Si O O Si O O O Si O O O O O Si Si O O Si O O O O O Si Si O O O O O O Si Si O Si O O O Si Si O O Si O O Si O O Hf Hf O O O O O O O O O Hf Hf O Hf O Hf Hf Hf Hf O O Hf O Hf O O O O O O O O Hf Hf O Hf Hf Hf O O O Hf O O O O O O Hf O Hf O O O O O O Hf Hf O O O Hf O O O O Hf Hf O O Nb O O O O Nb O In O O In O O Nb O In Nb O O In O O", "tags": "101100001101111010111001000011101101111100010001011101000000111001010010112112121122211212111222212212111212222211222221211211111212212111122212111111111111111111111111", "positions_angstrom": [[4.573, 6.235, 12.551], [8.443, 6.073, 7.563], [0.744, 3.687, 11.264], [2.643, 6.948, 14.855], [9.724, 2.888, 8.044], [2.887, 0.908, 7.749], [4.263, 3.494, 6.716], [10.034, 6.24, 5.553], [3.547, 7.328, 10.444], [10.517, 1.164, 11.647], [4.219, 4.968, 6.05], [9.863, 6.618, 9.953], [3.349, 1.827, 9.039], [6.157, 4.163, 11.794], [2.069, 5.908, 12.206], [7.697, 0.242, 5.574], [0.499, 2.221, 10.508], [8.454, 5.959, 5.93], [6.702, 3.072, 9.386], [2.098, 4.56, 11.231], [4.705, 4.625, 12.501], [3.634, 6.554, 7.911], [2.22, 6.694, 5.747], [9.715, 2.055, 9.467], [1.938, 1.7, 6.662], [7.77, 4.581, 5.339], [6.352, 8.117, 5.834], [4.83, 7.526, 5.689], [7.762, 5.328, 9.986], [5.918, 10.186, 14.298], [5.039, 2.587, 16.761], [3.028, 2.708, 5.96], [8.908, 8.749, 8.582], [9.031, 5.617, 9.009], [8.655, 2.882, 6.857], [5.14, 5.335, 9.734], [6.601, 9.558, 12.954], [3.463, 3.848, 11.817], [1.956, 1.983, 9.894], [6.436, 4.444, 10.113], [7.491, 9.409, 8.217], [9.236, 10.458, 5.13], [0.541, 7.594, 7.648], [9.173, 1.257, 12.531], [6.641, 9.567, 5.101], [3.904, 3.24, 8.309], [10.012, 4.357, 8.679], [6.768, 9.86, 9.55], [6.643, 8.289, 7.416], [3.725, 6.076, 9.415], [10.0, 7.871, 10.97], [7.711, 1.51, 11.809], [7.672, 0.173, 7.208], [9.098, 10.293, 13.39], [0.144, 10.117, 7.415], [0.609, 8.67, 5.246], [5.844, 3.1, 6.546], [0.024, 8.908, 8.496], [0.727, 7.261, 6.047], [7.322, 1.73, 5.022], [8.121, 8.988, 12.923], [8.608, 6.265, 16.37], [2.464, 5.096, 9.757], [1.306, 0.767, 5.49], [0.179, 10.134, 5.785], [3.276, 7.124, 12.026], [0.671, 2.4, 7.463], [4.949, 4.026, 13.973], [3.73, 6.478, 6.314], [7.495, 7.1, 5.288], [4.415, 1.233, 10.037], [7.357, 3.101, 5.928], [10.217, 3.742, 18.21], [10.407, 10.594, 18.348], [7.586, 7.258, 23.551], [1.045, 3.975, 19.791], [8.164, 7.877, 14.104], [8.734, 2.008, 23.979], [3.418, 8.883, 16.758], [9.06, 3.759, 22.166], [8.052, 1.94, 20.237], [6.052, 6.417, 15.737], [3.484, 5.504, 23.977], [1.087, 3.755, 21.973], [1.048, 9.007, 23.932], [1.214, 10.559, 19.858], [9.257, 1.927, 18.415], [8.736, 9.006, 23.979], [6.85, 3.637, 19.86], [6.335, 3.76, 21.966], [3.958, 9.296, 18.502], [6.678, 0.285, 19.872], [1.04, 7.132, 19.828], [7.587, 3.758, 23.553], [3.49, 9.011, 23.976], [6.294, 9.009, 23.92], [4.926, 9.01, 22.446], [1.63, 0.252, 15.266], [10.178, 9.008, 22.457], [3.489, 2.008, 23.975], [7.84, 9.006, 20.101], [3.806, 3.758, 22.158], [7.129, 3.463, 15.502], [5.378, 0.376, 18.202], [5.035, 4.192, 19.07], [3.81, 7.259, 22.166], [1.578, 5.847, 18.185], [4.926, 2.01, 22.446], [7.59, 0.257, 23.552], [1.045, 2.01, 23.934], [10.177, 2.009, 22.458], [2.339, 3.757, 23.556], [6.906, 1.473, 16.48], [2.914, 0.623, 18.929], [9.059, 7.261, 22.161], [6.289, 5.509, 23.923], [2.339, 7.258, 23.557], [6.336, 7.257, 21.964], [1.088, 7.261, 21.972], [3.743, 5.054, 16.799], [3.809, 0.261, 22.159], [2.324, 8.746, 19.582], [7.209, 5.574, 19.95], [2.344, 0.258, 23.558], [4.66, 7.03, 18.868], [6.536, 7.416, 19.739], [6.373, 1.263, 14.468], [0.313, 2.004, 20.151], [5.333, 1.982, 20.274], [1.042, 5.512, 23.924], [10.07, 7.39, 18.402], [8.732, 5.511, 23.976], [4.923, 5.508, 22.448], [4.226, 2.184, 18.516], [6.293, 2.011, 23.92], [5.259, 9.136, 20.264], [10.37, 5.523, 20.401], [2.714, 9.133, 14.875], [10.423, 8.986, 20.338], [9.062, 0.258, 22.166], [1.088, 0.257, 21.977], [6.337, 0.257, 21.966], [5.436, 4.476, 15.798], [10.173, 5.511, 22.452], [0.295, 5.403, 14.949], [9.216, 2.445, 13.6], [1.019, 6.824, 14.012], [0.573, 8.434, 14.836], [2.652, 3.402, 18.764], [0.061, 7.391, 12.373], [2.568, 5.582, 20.3], [7.5, 7.595, 15.905], [8.575, 8.566, 11.44], [10.167, 10.439, 15.387], [2.729, 8.371, 12.82], [4.354, 10.06, 14.272], [10.398, 5.487, 16.946], [6.619, 9.644, 15.69], [9.07, 9.035, 16.572], [9.065, 9.006, 18.45], [0.445, 8.913, 10.063], [7.219, 2.953, 13.461], [3.577, 5.431, 18.57], [8.981, 1.479, 16.388], [7.871, 0.271, 18.245], [6.428, 1.207, 10.127], [7.388, 2.883, 18.048], [7.276, 7.972, 17.952]]}, "run_times": ["melt and quench of 2 cells with the learned potential PET-MAD, 64 runs (168 atoms): 4,223 to 6,777 s each on 4 vCPUs (AMD EPYC).", "r²SCAN relaxation, 127 runs (168 atoms): 143 to 1,041 s each on 16 vCPUs (AMD EPYC, Intel Xeon).", "HSE06 single point, 4 runs (168 atoms): 606 to 761 s each on 16 vCPUs (AMD EPYC, Intel Xeon)."]}